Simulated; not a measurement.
{"material": "amorphous Zr₀.₇Ca₀.₃O₁.₇ on Si₃Ge", "family": "amorphous insulators on silicon, germanium and other cubic channels", "design": {"channel": "Si3Ge", "host": "Zr", "guest": "Ca", "share": 0.3, "nitrogen": 0}, "what": "one periodic stack of amorphous Zr₀.₇Ca₀.₃O₁.₇ and Si₃Ge(001), with two interfaces", "formula": "Ca13Zr30Ge24O89Si64", "method": "A stack is periodic, with two abrupt interfaces on Si₃Ge(001), and has no native oxide, interlayer, hydrogen or fixed charge. The insulator has just enough extra anions to take the electrons of the faces' cut bonds. The channel is an unstrained, ordered cell of eight atoms, and not a random alloy. The insulator was melted and quenched between the faces by the learned potential PET-MAD, with every mass set to 25 u, under restraints that keep the channel whole, its back bonds free of anions, the anions apart and the film unpolarised. Then r²SCAN relaxed it for up to about eight steps at one k-point, with the channel's inner planes held, and lined up the two sides by the potentials at their atoms. The insulator's edges are medians over 6 cells of the glass alone, which PET-MAD quenched and r²SCAN relaxed. They are from PBE0 with 1/ε∞ of exact exchange, in one snapshot of PET-MAD's zero-point and 300 K vibrations. The channel's edges are HSE06's at r²SCAN's lattice, with the valence edge raised as spin–orbit coupling raises r²SCAN's. The code is our DFT code, but for the channel's lattice and spin–orbit shift and the glass's ε∞, which are VASP's.", "check_against_measurements": {"summary": "This method failed its check, against internal photoemission from one group on 12 channels and photoemission from seven groups on silicon. Between channels, a change in the insulator's conduction edge over the channel's valence edge was 0.68 eV off (root mean square), where 0.5 was allowed and predicting no change gives 0.70. A change of insulator was 0.69 eV off for electrons, against 0.64, and 0.87 for holes, against 0.92. Without silica, both were about twice as far off as predicting no change. Against internal photoemission, the conduction edges of insulators other than silica lay 0.5 eV too low on silicon, on average, and 0.5 eV too high on germanium. Barriers for holes were 0.7 eV too high on average, and Al₂O₃'s and HfO₂'s on silicon 0.9 to 2.3 eV too high. Nine of the alloy channels weren't compared, SiGe among them. The channel's gap, which the barrier for electrons subtracts, is unchecked, as are the density, the permittivity and the bonds.", "properties": {}}, "caveats": ["The potential feels no long-range field, and it sets where the ions near the interface end up, and so the interface's dipole. Melting eight pairs again in r²SCAN moved their mean barriers by up to 0.7 eV, and the standard errors leave that out.", "A stack has a gap if r²SCAN gives it over 0.3 eV at its one k-point. The others are averaged in, and the mean is unsound if they are the majority.", "By our own rule, a cell is partly crystallised if its cations' strongest Bragg peak is over half a perfect crystal's. Glassy ones have 0.15 to 0.4 of it, and some lie between.", "The hybrid's gaps of these glasses can miss those of real films by about 2 eV either way. Silica's is 9.9 eV against a measured 8.9 (Afanas'ev and Stesmans, 2000)."], "against_photoemission": "This very pair wasn't compared. In the check's ZrO₂ on Si, the insulator's conduction edge over the channel's valence edge is 0.57 eV below the median of 3 series of measurements (whose values span 1.0 eV), and the barrier for holes is 0.30 eV above the median of 3 series of measurements (whose values span 0.6 eV). This design may miss by another amount.", "this_stack": {"electron_barrier_ev": null, "hole_barrier_ev": null, "r2scan_gap_at_one_k_point_ev": 0.172}, "mean_of_all_stacks": {"electron_barrier_ev": null, "hole_barrier_ev": null, "percent_with_a_gap": 90.0}, "partly_crystallised": false, "strongest_bragg_peak_of_the_cations": 0.249, "mean_atom_of_the_channel_faces": {"bonds_to_insulator_anions": 2.0, "bonds_to_insulator_cations": 0.0, "bonds_along_the_face": 0.0, "share_with_under_four_bonds": 0.062}, "largest_force_left_ev_angstrom": 0.518, "quench_ps": 13.8, "structure_from_learned_potential": {"lattice_angstrom": [[10.99, 0.0, 0.0], [0.0, 10.99, 0.0], [0.0, 0.0, 31.861]], "sites_fractional": [["Si", 0.9686, 0.9926, 0.425], ["Si", 0.2851, 0.2573, 0.4303], ["Si", 0.9832, 0.4791, 0.431], ["Si", 0.2813, 0.778, 0.4341], ["Si", 0.4872, 0.9877, 0.4294], ["Si", 0.7681, 0.2789, 0.4391], ["Si", 0.4612, 0.4898, 0.4353], ["Si", 0.7844, 0.7648, 0.4392], ["Ge", 0.1262, 0.3627, 0.3916], ["Si", 0.3869, 0.1252, 0.3846], ["Ge", 0.125, 0.8764, 0.3902], ["Si", 0.3702, 0.6291, 0.3889], ["Ge", 0.6201, 0.3821, 0.3953], ["Si", 0.8559, 0.133, 0.3883], ["Ge", 0.6288, 0.8633, 0.3934], ["Si", 0.8806, 0.6277, 0.3903], ["Si", 0.9961, 0.246, 0.3461], ["Ge", 0.2504, 0.0027, 0.3446], ["Si", 0.0024, 0.7498, 0.3457], ["Ge", 0.2455, 0.4985, 0.3461], ["Si", 0.5079, 0.2561, 0.3453], ["Ge", 0.7431, 0.9966, 0.3455], ["Si", 0.5014, 0.7464, 0.3462], ["Ge", 0.748, 0.5027, 0.3474], ["Si", 0.1236, 0.1264, 0.3018], ["Si", 0.3764, 0.3736, 0.3018], ["Si", 0.1236, 0.6264, 0.3018], ["Si", 0.3764, 0.8736, 0.3018], ["Si", 0.6236, 0.1264, 0.3018], ["Si", 0.8764, 0.3736, 0.3018], ["Si", 0.6236, 0.6264, 0.3018], ["Si", 0.8764, 0.8736, 0.3018], ["Si", 0.9986, 0.0014, 0.2597], ["Si", 0.2514, 0.2486, 0.2597], ["Si", 0.9986, 0.5014, 0.2597], ["Si", 0.2514, 0.7486, 0.2597], ["Si", 0.4986, 0.0014, 0.2597], ["Si", 0.7514, 0.2486, 0.2597], ["Si", 0.4986, 0.5014, 0.2597], ["Si", 0.7514, 0.7486, 0.2597], ["Ge", 0.1236, 0.3736, 0.2165], ["Si", 0.3764, 0.1264, 0.2165], ["Ge", 0.1236, 0.8736, 0.2165], ["Si", 0.3764, 0.6264, 0.2165], ["Ge", 0.6236, 0.3736, 0.2165], ["Si", 0.8764, 0.1264, 0.2165], ["Ge", 0.6236, 0.8736, 0.2165], ["Si", 0.8764, 0.6264, 0.2165], ["Si", 0.9986, 0.2486, 0.1725], ["Ge", 0.2514, 0.0014, 0.1725], ["Si", 0.9986, 0.7486, 0.1725], ["Ge", 0.2514, 0.5014, 0.1725], ["Si", 0.4986, 0.2486, 0.1725], ["Ge", 0.7514, 0.0014, 0.1725], ["Si", 0.4986, 0.7486, 0.1725], ["Ge", 0.7514, 0.5014, 0.1725], ["Si", 0.1236, 0.1264, 0.1294], ["Si", 0.3764, 0.3736, 0.1294], ["Si", 0.1236, 0.6264, 0.1294], ["Si", 0.3764, 0.8736, 0.1294], ["Si", 0.6236, 0.1264, 0.1294], ["Si", 0.8764, 0.3736, 0.1294], ["Si", 0.6236, 0.6264, 0.1294], ["Si", 0.8764, 0.8736, 0.1294], ["Si", 0.0052, 0.9949, 0.0866], ["Si", 0.2481, 0.2521, 0.0879], ["Si", 0.9947, 0.506, 0.0872], ["Si", 0.2563, 0.7464, 0.0854], ["Si", 0.4915, 0.0098, 0.0859], ["Si", 0.7575, 0.2423, 0.0856], ["Si", 0.5085, 0.4958, 0.0871], ["Si", 0.7421, 0.7543, 0.0861], ["Ge", 0.1301, 0.3859, 0.0462], ["Si", 0.3559, 0.1254, 0.042], ["Ge", 0.1205, 0.8593, 0.04], ["Si", 0.4044, 0.6372, 0.0456], ["Ge", 0.6218, 0.3544, 0.0412], ["Si", 0.8973, 0.1296, 0.042], ["Ge", 0.6177, 0.888, 0.0423], ["Si", 0.8609, 0.6219, 0.0442], ["Si", 0.0037, 0.2791, 0.9988], ["Ge", 0.1645, 0.0507, 0.0039], ["Si", 0.9694, 0.7495, 0.9987], ["Ge", 0.288, 0.4991, 0.0061], ["Si", 0.4271, 0.2432, 0.9852], ["Ge", 0.7827, 0.9848, 0.0007], ["Si", 0.5123, 0.7596, 0.9936], ["Ge", 0.7637, 0.4692, 0.9961], ["O", 0.0865, 0.2701, 0.9558], ["O", 0.9048, 0.386, 0.9835], ["O", 0.0188, 0.2389, 0.5345], ["O", 0.18, 0.0277, 0.9454], ["O", 0.996, 0.6917, 0.5512], ["O", 0.2623, 0.179, 0.4733], ["O", 0.2753, 0.3126, 0.8662], ["Ca", 0.0335, 0.7585, 0.4871], ["Zr", 0.8767, 0.3485, 0.8666], ["O", 0.1133, 0.8277, 0.8302], ["Zr", 0.3137, 0.672, 0.9115], ["O", 0.4661, 0.4302, 0.8342], ["Ca", 0.5567, 0.742, 0.5249], ["O", 0.3744, 0.4018, 0.7035], ["O", 0.8487, 0.3533, 0.6696], ["O", 0.7257, 0.2599, 0.487], ["Ca", 0.7923, 0.7038, 0.9256], ["O", 0.0207, 0.0744, 0.4624], ["O", 0.6249, 0.7189, 0.9665], ["Zr", 0.2889, 0.4892, 0.8304], ["Zr", 0.3765, 0.9669, 0.7455], ["Ca", 0.233, 0.2497, 0.7115], ["Zr", 0.0535, 0.7355, 0.6127], ["Zr", 0.2493, 0.9484, 0.8389], ["O", 0.7177, 0.4335, 0.8417], ["O", 0.366, 0.7806, 0.7361], ["O", 0.3082, 0.3076, 0.7868], ["Zr", 0.4498, 0.2417, 0.8477], ["O", 0.382, 0.8851, 0.4425], ["O", 0.534, 0.3069, 0.8999], ["O", 0.377, 0.6627, 0.5528], ["O", 0.6851, 0.2808, 0.5915], ["O", 0.5416, 0.24, 0.7899], ["O", 0.1352, 0.9301, 0.5215], ["Zr", 0.0058, 0.4939, 0.7557], ["Zr", 0.3893, 0.4851, 0.5372], ["Ca", 0.5891, 0.9048, 0.8545], ["Zr", 0.7083, 0.1597, 0.8005], ["Ca", 0.0596, 0.4895, 0.9333], ["O", 0.7657, 0.8012, 0.7037], ["O", 0.1731, 0.5895, 0.8769], ["O", 0.2549, 0.1541, 0.5585], ["O", 0.9636, 0.1318, 0.6662], ["O", 0.1947, 0.8436, 0.6006], ["O", 0.1148, 0.0856, 0.8529], ["Zr", 0.4718, 0.3916, 0.7569], ["Zr", 0.6711, 0.3636, 0.5381], ["O", 0.5417, 0.9901, 0.9202], ["Ca", 0.9425, 0.9613, 0.8289], ["O", 0.7866, 0.2679, 0.9092], ["O", 0.4481, 0.5626, 0.9151], ["O", 0.6318, 0.7633, 0.7887], ["O", 0.9904, 0.6716, 0.9567], ["Zr", 0.5958, 0.4813, 0.8948], ["Zr", 0.9515, 0.7643, 0.7174], ["Ca", 0.8769, 0.236, 0.6099], ["O", 0.6035, 0.3322, 0.7135], ["O", 0.4922, 0.3314, 0.5281], ["O", 0.0534, 0.2977, 0.8736], ["O", 0.2121, 0.4311, 0.5352], ["O", 0.3937, 0.8051, 0.9653], ["O", 0.8834, 0.3747, 0.4441], ["O", 0.2371, 0.7372, 0.4808], ["O", 0.9011, 0.6173, 0.797], ["Zr", 0.4467, 0.7102, 0.7872], ["O", 0.0901, 0.6562, 0.7408], ["Zr", 0.3703, 0.9791, 0.9345], ["O", 0.0607, 0.2103, 0.7561], ["O", 0.2044, 0.2171, 0.6441], ["O", 0.8906, 0.7894, 0.8676], ["Zr", 0.724, 0.4639, 0.7105], ["O", 0.8881, 0.5819, 0.7046], ["Zr", 0.2807, 0.8225, 0.5432], ["O", 0.7166, 0.5009, 0.9432], ["Zr", 0.1471, 0.2362, 0.8108], ["Zr", 0.9819, 0.4834, 0.6529], ["Ca", 0.5213, 0.3743, 0.6463], ["O", 0.7715, 0.7105, 0.4872], ["O", 0.7658, 0.0457, 0.9506], ["O", 0.4124, 0.8842, 0.8105], ["O", 0.7072, 0.7649, 0.576], ["O", 0.3689, 0.6587, 0.8425], ["O", 0.7827, 0.1063, 0.7422], ["Zr", 0.009, 0.6744, 0.8483], ["Zr", 0.1813, 0.1897, 0.907], ["O", 0.8521, 0.4507, 0.544], ["Zr", 0.7218, 0.5992, 0.8129], ["O", 0.5555, 0.9862, 0.7396], ["O", 0.9255, 0.532, 0.8804], ["O", 0.3514, 0.181, 0.9467], ["O", 0.1127, 0.4377, 0.8043], ["Zr", 0.0252, 0.4185, 0.5304], ["O", 0.3416, 0.0837, 0.8759], ["O", 0.3657, 0.3765, 0.4447], ["O", 0.477, 0.5566, 0.4803], ["O", 0.3535, 0.5494, 0.7711], ["O", 0.0406, 0.3893, 0.5995], ["O", 0.0101, 0.8403, 0.6633], ["O", 0.8892, 0.8755, 0.4462], ["O", 0.028, 0.5319, 0.4767], ["O", 0.5711, 0.214, 0.9785], ["Zr", 0.2224, 0.3032, 0.5931], ["O", 0.0823, 0.4173, 0.7036], ["O", 0.2332, 0.5727, 0.9599], ["O", 0.4241, 0.9138, 0.5383], ["O", 0.6347, 0.5436, 0.5482], ["O", 0.286, 0.0392, 0.7003], ["O", 0.8652, 0.2104, 0.8233], ["O", 0.3072, 0.8536, 0.8929], ["Ca", 0.7095, 0.7125, 0.644], ["O", 0.6135, 0.5319, 0.7634], ["Zr", 0.7191, 0.9109, 0.751], ["Zr", 0.9114, 0.2163, 0.7166], ["Ca", 0.1463, 0.0172, 0.6506], ["O", 0.3713, 0.4079, 0.5979], ["O", 0.5428, 0.055, 0.4684], ["Ca", 0.2624, 0.5903, 0.7058], ["Zr", 0.6468, 0.1547, 0.9223], ["O", 0.1267, 0.6044, 0.6456], ["O", 0.8725, 0.8547, 0.9838], ["O", 0.6056, 0.1253, 0.8564], ["O", 0.7361, 0.9804, 0.812], ["O", 0.2668, 0.0662, 0.7885], ["O", 0.3944, 0.3863, 0.9874], ["O", 0.8562, 0.3801, 0.753], ["Ca", 0.4418, 0.1246, 0.522], ["Zr", 0.1319, 0.1072, 0.5108], ["O", 0.8857, 0.6189, 0.6182], ["Zr", 0.8068, 0.6384, 0.5522], ["O", 0.9125, 0.8802, 0.7622], ["O", 0.6349, 0.5379, 0.6639], ["O", 0.6515, 0.6533, 0.8671]]}, "structure_after_r2scan": {"lattice_angstrom": [[10.99, 0.0, 0.0], [0.0, 10.99, 0.0], [0.0, 0.0, 31.861]], "sites_fractional": [["Si", 0.972, 0.9938, 0.4269], ["Si", 0.2893, 0.2569, 0.4287], ["Si", 0.99, 0.4783, 0.4287], ["Si", 0.285, 0.7789, 0.4336], ["Si", 0.4942, 0.9848, 0.4279], ["Si", 0.7753, 0.2784, 0.4342], ["Si", 0.4661, 0.4877, 0.4347], ["Si", 0.7904, 0.7625, 0.438], ["Ge", 0.1304, 0.3603, 0.3903], ["Si", 0.3909, 0.1245, 0.3843], ["Ge", 0.1277, 0.8787, 0.3914], ["Si", 0.3729, 0.6283, 0.3894], ["Ge", 0.6226, 0.3814, 0.3942], ["Si", 0.8626, 0.1306, 0.3873], ["Ge", 0.6336, 0.8603, 0.3921], ["Si", 0.8859, 0.6275, 0.3895], ["Si", 0.9981, 0.2462, 0.3449], ["Ge", 0.2523, 0.0035, 0.3445], ["Si", 0.0048, 0.7523, 0.3455], ["Ge", 0.2484, 0.4997, 0.3457], ["Si", 0.5085, 0.2561, 0.3446], ["Ge", 0.7463, 0.9971, 0.3447], ["Si", 0.5019, 0.7457, 0.3457], ["Ge", 0.7501, 0.504, 0.3467], ["Si", 0.1236, 0.1264, 0.3018], ["Si", 0.3764, 0.3736, 0.3018], ["Si", 0.1236, 0.6264, 0.3018], ["Si", 0.3764, 0.8736, 0.3018], ["Si", 0.6236, 0.1264, 0.3018], ["Si", 0.8764, 0.3736, 0.3018], ["Si", 0.6236, 0.6264, 0.3018], ["Si", 0.8764, 0.8736, 0.3018], ["Si", 0.9986, 0.0014, 0.2597], ["Si", 0.2514, 0.2486, 0.2597], ["Si", 0.9986, 0.5014, 0.2597], ["Si", 0.2514, 0.7486, 0.2597], ["Si", 0.4986, 0.0014, 0.2597], ["Si", 0.7514, 0.2486, 0.2597], ["Si", 0.4986, 0.5014, 0.2597], ["Si", 0.7514, 0.7486, 0.2597], ["Ge", 0.1236, 0.3736, 0.2165], ["Si", 0.3764, 0.1264, 0.2165], ["Ge", 0.1236, 0.8736, 0.2165], ["Si", 0.3764, 0.6264, 0.2165], ["Ge", 0.6236, 0.3736, 0.2165], ["Si", 0.8764, 0.1264, 0.2165], ["Ge", 0.6236, 0.8736, 0.2165], ["Si", 0.8764, 0.6264, 0.2165], ["Si", 0.9986, 0.2486, 0.1725], ["Ge", 0.2514, 0.0014, 0.1725], ["Si", 0.9986, 0.7486, 0.1725], ["Ge", 0.2514, 0.5014, 0.1725], ["Si", 0.4986, 0.2486, 0.1725], ["Ge", 0.7514, 0.0014, 0.1725], ["Si", 0.4986, 0.7486, 0.1725], ["Ge", 0.7514, 0.5014, 0.1725], ["Si", 0.1236, 0.1264, 0.1294], ["Si", 0.3764, 0.3736, 0.1294], ["Si", 0.1236, 0.6264, 0.1294], ["Si", 0.3764, 0.8736, 0.1294], ["Si", 0.6236, 0.1264, 0.1294], ["Si", 0.8764, 0.3736, 0.1294], ["Si", 0.6236, 0.6264, 0.1294], ["Si", 0.8764, 0.8736, 0.1294], ["Si", 0.0051, 0.9942, 0.086], ["Si", 0.2504, 0.2491, 0.0879], ["Si", 0.9976, 0.502, 0.0872], ["Si", 0.2531, 0.7491, 0.0856], ["Si", 0.4927, 0.0078, 0.0861], ["Si", 0.7577, 0.239, 0.0859], ["Si", 0.5031, 0.4982, 0.0874], ["Si", 0.7423, 0.7532, 0.0862], ["Ge", 0.1279, 0.3767, 0.0452], ["Si", 0.3598, 0.124, 0.042], ["Ge", 0.1216, 0.8613, 0.0387], ["Si", 0.3967, 0.6364, 0.046], ["Ge", 0.636, 0.3721, 0.0446], ["Si", 0.8952, 0.1295, 0.0411], ["Ge", 0.6158, 0.885, 0.0422], ["Si", 0.8661, 0.6228, 0.0457], ["Si", 0.0018, 0.2712, 0.9973], ["Ge", 0.1653, 0.0588, 0.0055], ["Si", 0.9693, 0.7498, 0.9985], ["Ge", 0.2843, 0.4934, 0.0083], ["Si", 0.4291, 0.2423, 0.9853], ["Ge", 0.7791, 0.9846, 0.0019], ["Si", 0.5051, 0.7567, 0.9954], ["Ge", 0.7732, 0.4754, 0.9971], ["O", 0.0683, 0.2618, 0.9505], ["O", 0.9068, 0.3857, 0.9844], ["O", 0.0544, 0.2568, 0.5395], ["O", 0.1785, 0.0321, 0.9462], ["O", 0.0131, 0.6548, 0.5488], ["O", 0.2653, 0.1755, 0.4711], ["O", 0.2597, 0.3089, 0.8682], ["Ca", 0.0397, 0.7561, 0.4868], ["Zr", 0.8622, 0.3411, 0.8603], ["O", 0.1007, 0.8058, 0.8347], ["Zr", 0.3043, 0.6675, 0.9146], ["O", 0.4513, 0.4207, 0.8324], ["Ca", 0.562, 0.76, 0.5204], ["O", 0.3733, 0.3978, 0.706], ["O", 0.854, 0.3489, 0.6665], ["O", 0.7331, 0.2491, 0.4815], ["Ca", 0.7833, 0.724, 0.9288], ["O", 0.0162, 0.0759, 0.4659], ["O", 0.6122, 0.7079, 0.967], ["Zr", 0.275, 0.4863, 0.8325], ["Zr", 0.3712, 0.9644, 0.7474], ["Ca", 0.2175, 0.2586, 0.708], ["Zr", 0.0554, 0.7324, 0.6098], ["Zr", 0.2362, 0.9271, 0.8413], ["O", 0.7089, 0.4645, 0.8482], ["O", 0.372, 0.7801, 0.7353], ["O", 0.2681, 0.319, 0.7844], ["Zr", 0.4403, 0.2433, 0.8562], ["O", 0.388, 0.8838, 0.4418], ["O", 0.5423, 0.3171, 0.9018], ["O", 0.3954, 0.6692, 0.5521], ["O", 0.7239, 0.2483, 0.5815], ["O", 0.4945, 0.2241, 0.793], ["O", 0.137, 0.9301, 0.5225], ["Zr", 0.0024, 0.5092, 0.7525], ["Zr", 0.4175, 0.4873, 0.5403], ["Ca", 0.5728, 0.9041, 0.8555], ["Zr", 0.6655, 0.1458, 0.7941], ["Ca", 0.0496, 0.4906, 0.9376], ["O", 0.7501, 0.8051, 0.6999], ["O", 0.1686, 0.579, 0.8818], ["O", 0.2714, 0.1517, 0.5567], ["O", 0.9697, 0.1281, 0.6685], ["O", 0.2003, 0.8366, 0.5997], ["O", 0.0991, 0.0552, 0.8545], ["Zr", 0.4604, 0.3902, 0.7623], ["Zr", 0.6915, 0.3469, 0.5341], ["O", 0.5368, 0.9921, 0.9219], ["Ca", 0.927, 0.928, 0.829], ["O", 0.791, 0.2561, 0.9062], ["O", 0.4333, 0.5538, 0.9161], ["O", 0.6241, 0.7694, 0.7899], ["O", 0.9852, 0.6796, 0.9543], ["Zr", 0.596, 0.4964, 0.9004], ["Zr", 0.9401, 0.7717, 0.7114], ["Ca", 0.9075, 0.23, 0.6076], ["O", 0.609, 0.3319, 0.7244], ["O", 0.5083, 0.3274, 0.5274], ["O", 0.0348, 0.2675, 0.8568], ["O", 0.2337, 0.444, 0.5367], ["O", 0.3882, 0.8085, 0.9675], ["O", 0.8843, 0.3797, 0.4404], ["O", 0.2427, 0.7392, 0.4809], ["O", 0.8877, 0.6093, 0.7927], ["Zr", 0.4427, 0.6997, 0.7876], ["O", 0.0809, 0.6749, 0.7349], ["Zr", 0.3651, 0.9805, 0.9355], ["O", 0.0457, 0.2046, 0.7544], ["O", 0.1988, 0.2166, 0.6398], ["O", 0.8542, 0.7458, 0.8573], ["Zr", 0.7157, 0.4771, 0.7201], ["O", 0.8795, 0.5879, 0.7026], ["Zr", 0.2878, 0.8226, 0.5425], ["O", 0.7265, 0.5087, 0.9448], ["Zr", 0.1425, 0.2025, 0.8059], ["Zr", 0.9752, 0.4847, 0.6522], ["Ca", 0.5131, 0.371, 0.6553], ["O", 0.7761, 0.7078, 0.4866], ["O", 0.7611, 0.0394, 0.9506], ["O", 0.3997, 0.8761, 0.8107], ["O", 0.7046, 0.7601, 0.573], ["O", 0.3586, 0.6537, 0.843], ["O", 0.7689, 0.0964, 0.7384], ["Zr", 0.0101, 0.6406, 0.8453], ["Zr", 0.1618, 0.1774, 0.9029], ["O", 0.8618, 0.4471, 0.5371], ["Zr", 0.7236, 0.6333, 0.8223], ["O", 0.5496, 0.0035, 0.7483], ["O", 0.9331, 0.508, 0.8796], ["O", 0.3577, 0.1819, 0.9453], ["O", 0.1019, 0.5026, 0.8059], ["Zr", 0.0445, 0.451, 0.5329], ["O", 0.3262, 0.0778, 0.8751], ["O", 0.3718, 0.3734, 0.4434], ["O", 0.4863, 0.5518, 0.4801], ["O", 0.3437, 0.5482, 0.7711], ["O", 0.0497, 0.4044, 0.6006], ["O", 0.0017, 0.8452, 0.6573], ["O", 0.8927, 0.8749, 0.4467], ["O", 0.0415, 0.5311, 0.4735], ["O", 0.5763, 0.223, 0.9797], ["Zr", 0.2293, 0.3025, 0.5886], ["O", 0.0896, 0.4323, 0.7022], ["O", 0.2257, 0.5714, 0.9634], ["O", 0.4282, 0.9186, 0.5372], ["O", 0.6401, 0.5296, 0.5509], ["O", 0.2834, 0.0444, 0.7027], ["O", 0.8027, 0.2405, 0.8118], ["O", 0.3057, 0.8485, 0.8945], ["Ca", 0.6986, 0.7026, 0.6413], ["O", 0.6002, 0.5435, 0.7687], ["Zr", 0.7114, 0.9079, 0.7501], ["Zr", 0.8949, 0.2132, 0.7156], ["Ca", 0.149, 0.0165, 0.6507], ["O", 0.3851, 0.3987, 0.5993], ["O", 0.5528, 0.0448, 0.4681], ["Ca", 0.2555, 0.591, 0.7054], ["Zr", 0.6465, 0.1547, 0.9234], ["O", 0.1241, 0.6106, 0.6451], ["O", 0.8688, 0.8544, 0.9851], ["O", 0.5927, 0.1249, 0.8576], ["O", 0.7281, 0.9777, 0.8125], ["O", 0.2442, 0.0475, 0.789], ["O", 0.3969, 0.3859, 0.9897], ["O", 0.8643, 0.3857, 0.7477], ["Ca", 0.4509, 0.1269, 0.5191], ["Zr", 0.1383, 0.111, 0.5112], ["O", 0.8815, 0.6189, 0.6154], ["Zr", 0.8004, 0.6272, 0.5503], ["O", 0.8996, 0.8777, 0.7596], ["O", 0.6304, 0.5316, 0.6692], ["O", 0.6274, 0.6768, 0.8741]]}, "definitions": "The barrier for holes is the channel's valence edge less the insulator's, and that for electrons is the insulator's conduction edge less the channel's. By our own rule, the glass's valence edge passes over one filled level for every 20 anions, which in oxides usually puts it 0.2 to 0.7 eV under the highest, and with nitrogen can put it further. Its conduction edge passes over up to as many empty levels that are spread over fewer than ten atoms.", "notes_on_the_results": {"why_null": "On silicon, melts by this potential put the conduction edges of Al₂O₃, AlN and ZrO₂ 0.9 to 1.7 eV below those from internal photoemission. Si₃Ge wasn't compared, but its faces are mostly silicon, so its barriers are left null too where the cations are mostly Al or mostly Zr."}, "run_times": ["r²SCAN and HSE06 on the channel's crystal in our DFT code (8 atoms): 120 s on 16 vCPUs (Intel Xeon).", "melt, quench and vibrations of the glass with PET-MAD, 6 runs (100 atoms): 851 to 1,569 s each on 4 vCPUs (AMD EPYC, Intel Xeon).", "r²SCAN relaxation of the glass in our DFT code, 6 runs (100 atoms): 178 to 319 s each on 16 vCPUs (Intel Xeon).", "levels of the glass in our DFT code, once with HSE06 and twice with dielectric-dependent PBE0, 6 runs (100 atoms): 159 to 782 s each on 16 vCPUs (AMD EPYC, Intel Xeon).", "melt and quench of the insulator on the channel with PET-MAD, 10 runs (220 atoms): 408 to 1,580 s each on 16 vCPUs (AMD EPYC, Intel Xeon).", "r²SCAN relaxation of the stack in our DFT code, 10 runs (220 atoms): 159 to 404 s each on 16 vCPUs (AMD EPYC, Intel Xeon)."]}